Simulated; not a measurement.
{"formula": "ScHf2Te4", "space_group": "C2/m", "property": "orbital make-up of the electronic states", "method": {"name": "r²SCAN+rVV10, with Löwdin's projections of the states", "program": "our DFT code", "known_error": "In our tests on 61 crystals, our DFT code and VASP agreed within 0.05 eV on a centre and 1 point on a share nine times in ten, but another choice of orbitals often changes a share by 10 to 60% of itself, and typically moves a centre by 0.1 eV, or by 0.3 for an early metal's d and 0.7 for a metal's p."}, "notes": ["Our DFT code projects the states on free atoms' orbitals, made orthogonal by Löwdin's method, and our own script averages over energy, so counts and shares are approximate.", "A shell's centre is the mean energy of the middle 80% of its filled states, over all its element's atoms, and its marks are the means around their 10% and 90% points. Its count includes its share of the bonds, so a formally empty shell has one too.", "Energies are from the Fermi level, and states are counted down to −17 eV. A shell may have gaps between its marks, so its centre is a mean and needn't be a level. Weight in a distant band can pull a mark far out, and the centre too.", "Densities of states are of both spins, and are converged to about 5%, except beside narrow peaks and in dips. Those at the Fermi level are averaged over about 0.1 eV, so beside a steep edge they take in its tail.", "The rest of the states lies in shells that aren't named, such as most elements' outer s, or in no orbital, as between the atoms. Most metals' empty p shells aren't projected on, so their neighbours' counts and shares take in part of that weight.", "The d shell of Sc is wide enough to take in part of the neighbours' states, so its weight in the filled states and at the Fermi level can be too high.", "These states are calculated without spin–orbit coupling, which would split Hf 5d and Te 5p."], "structure": {"cell": {"a": 15.172, "b": 3.932, "c": 7.088, "beta": 117.11}, "sites": [["Sc", "2a", 0, 0, 0], ["Hf", "4i", 0.2505, 0, 0.2989], ["Te", "4i", 0.1071, 0, 0.4532], ["Te", "4i", 0.3635, 0, 0.033]], "relaxed_in": "r²SCAN+rVV10", "starting_structure": "a calculated one from the Alexandria database"}, "values": {"filled_shells": {"Sc 3d": {"electrons_per_atom": 1.9, "centre_eV": -2.76, "lower_mark_eV": null, "upper_mark_eV": -0.4}, "Hf 5d": {"electrons_per_atom": 3.1, "centre_eV": -2.75, "lower_mark_eV": null, "upper_mark_eV": -0.3}, "Te 5s": {"electrons_per_atom": 1.7, "centre_eV": -12.09, "lower_mark_eV": -12.9, "upper_mark_eV": -9.9}, "Te 5p": {"electrons_per_atom": 4.4, "centre_eV": -3.74, "lower_mark_eV": -5.6, "upper_mark_eV": -2.2}}, "states_at_the_fermi_level_per_eV_per_atom": 0.43, "mean_states_per_eV_per_atom_in_ranges_from_the_fermi_level": {"−1.5 to 0 eV": 0.3, "−0.3 to 0 eV": 0.47, "0 to 0.3 eV": 0.4, "0 to 1.5 eV": 0.72}, "shares_at_the_fermi_level_percent": {"Hf 5d": 72, "Te 5p": 13, "Sc 3d": 10, "Te 5s": 1, "the rest": 5}, "states_at_the_fermi_level_per_eV_per_atom_of_its_element": {"Sc 3d": 0.29, "Hf 5d": 1.09, "Te 5s": 0.004, "Te 5p": 0.1}}, "ground_state": {"method": "r²SCAN+rVV10", "program": "our DFT code", "energy_above_hull_meV_per_atom": 9, "magnetic_order": "none"}, "notes_on_the_results": {"notes": ["Part of Sc 3d lies far down, among the s bands, which pull its lower mark down to −7.5 eV, so that isn't given as a value.", "Part of Hf 5d lies far down, among the s bands, which pull its lower mark down to −8.3 eV, so that isn't given as a value.", "Within 1.5 eV of the Fermi level the density of states, per eV and atom and averaged over about 0.1 eV, is highest (1.15) at +0.80 eV. Within 1.5 eV of the Fermi level it is lowest (0.016) at −1.05 eV."]}, "run_times": {"this_property": ["Our DFT code, r²SCAN+rVV10 single point with density of states (7 atoms, 600 k-points, 3,179-point k-mesh for the density of states): 76 s on 16 vCPUs (AMD EPYC)."]}}